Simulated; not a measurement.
{"formula": "Ta6W5Ge", "space_group": "Immm", "property": "electric field gradients and quadrupole couplings", "method": {"name": "r²SCAN", "program": "dft", "known_error": "In our tests on 74 crystals, 83 quadrupole couplings of various elements lay typically 10% from the measured ones, and within 25% four times in five, though small ones can be far off."}, "notes": ["The gradients are for atoms at rest. Vzz is the tensor's principal value of largest size. A coupling is the size of eQVzz/h, for the isotope's tabulated quadrupole moment Q (Stone, IAEA, INDC(NDS)-0833, 2021). A site's number counts its element's sites in the structure's order.", "Spin–orbit coupling is left out, which can move the gradients at and beside Ta and W. In our tests it moved some heavy elements' by next to nothing, and Bi's in Bi₂Se₃ by over half.", "We haven't compared a gradient at W1 and W3 with measurement, so the known error doesn't cover it."], "caution": "Some of these results are doubtful; see the notes after them.", "structure": {"cell": {"a": 4.558, "b": 6.452, "c": 13.693}, "sites": [["Ta", "4g", 0, 0.2436, 0], ["Ta", "8l", 0, 0.2514, 0.3323], ["W", "2b", 0, 0.5, 0.5], ["W", "4i", 0, 0, 0.1678], ["W", "4j", 0.5, 0, 0.3379], ["Ge", "2c", 0.5, 0.5, 0]], "relaxed_in": "r²SCAN", "starting_structure": "a calculated one from the Alexandria database"}, "values": {"sites": {"Ta1": {"Vzz_1e21_V_per_m2": -14.7, "asymmetry": 0.98, "isotope": "181Ta", "quadrupole_coupling_size_MHz": 1128, "highest_NQR_line_MHz": 217}, "Ta2": {"Vzz_1e21_V_per_m2": 16.9, "asymmetry": 0.08, "isotope": "181Ta", "quadrupole_coupling_size_MHz": 1294, "highest_NQR_line_MHz": 277}, "W1": {"Vzz_1e21_V_per_m2": 27.4, "asymmetry": 0.27}, "W2": {"Vzz_1e21_V_per_m2": null}, "W3": {"Vzz_1e21_V_per_m2": -11.3, "asymmetry": 0.06}, "Ge": {"Vzz_1e21_V_per_m2": -1.67, "asymmetry": 0.84, "Vzz_axis": "along c", "isotope": "73Ge", "quadrupole_coupling_size_MHz": 7.93, "highest_NQR_line_MHz": 1.24}}}, "ground_state": {"method": "r²SCAN", "program": "dft", "energy_above_hull_meV_per_atom": 87, "magnetic_order": "none"}, "notes_on_the_results": {"notes": ["In 10²¹ V/m², Vzz comes out as +0.8 (asymmetry 0.33) at W2. That isn't given as a value, since it changes much with the k-points.", "By Löwdin's projections, Ge's p orbital along the axis of Vzz holds 1.07 electrons, and the two across it 1.04 each on average. These counts move charge from anions to cations, so they compare only between sites with like neighbours, and to about 0.03 electron. In our tests an imbalance of under 0.2 electron followed the gradient poorly.", "At Ta1, Ta2, W1 and W3, a coarser mesh of k-points may change the gradient by up to a quarter, or by 0.04 × 10²¹ V/m² where it is small.", "Where the asymmetry is near 1, Vzz's sign and axis say little."]}, "run_times": {"this_property": ["r²SCAN single point with electric field gradients, 2 runs (12 atoms): 14 s (480 k-points) and 23 s (960 k-points) on 16 vCPUs (Intel Xeon).", "r²SCAN single point (12 atoms, 480 k-points): 21 s on 16 vCPUs (Intel Xeon).", "Together these used 15 vCPU-minutes."]}}